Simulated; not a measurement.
{"formula": "PbTa3(PO4)6", "space_group": "R3", "property": "relaxed structure and formation energy", "method": {"name": "r²SCAN", "program": "our DFT code", "known_error": "On oxides and halides in our tests, it missed measured formation enthalpies by 0.07 eV per atom and volumes by 1% on average. Its competing phases and elements may have used any of our builds. Put on one zero, their energies agreed within 0.13 meV per atom in nine of ten, but about one magnetic run in fifty ended in another state."}, "notes": ["A learned potential took the relaxation's first steps, and DFT finished it. No distortion of lower symmetry was looked for, except any that an order of spins or orbitals brings, so the crystal may be unstable against one.", "The values with spin–orbit coupling rest on a further run, with no atom moved and the spins started along c. All the others leave it out. In our tests on six compounds, our DFT code and VASP differed by 0.01 eV per atom on average in the coupling's effect on the formation energy.", "The hull is built from a list of measured and predicted phases of these elements, in the same method. Most of those were relaxed by a learned potential and then loosely by DFT, which in a few left the potential's cell as it was.", "In our tests the cohesive energies of 22 transition metals missed by 0.4 eV per atom on average, and a compound carries its elements' errors in proportion.", "Without spin–orbit coupling, which lowers free atoms of Tl, Pb, Bi and Po, the cohesive energy is too high.", "A label such as Ta1 counts that element's sites, in the structure's order.", "The formation energy is relative to fcc Pb, bcc Ta, black P (measured enthalpies usually start from red P or else from white P, which lies higher) and O₂ molecules.", "Our list of phases has no other structure of this formula, so none was compared.", "r²SCAN can choose the wrong magnetic order, or give one to a crystal that really has none."], "caution": "Some of these results are doubtful; see the notes after them.", "structure": {"cell": {"a": 8.687, "c": 22.566}, "sites": [["Pb", "3a", 0, 0, -0.0031], ["Ta", "3a", 0, 0, 0.2167], ["Ta", "3a", 0, 0, 0.5006], ["Ta", "3a", 0, 0, 0.7157], ["P", "9b", 0.0014, 0.7125, 0.1093], ["P", "9b", 0.0687, 0.3838, 0.2746], ["O", "9b", 0.0117, 0.1851, 0.2689], ["O", "9b", 0.0267, 0.8215, 0.4566], ["O", "9b", 0.0609, 0.8487, 0.7632], ["O", "9b", 0.0772, 0.8367, 0.0578], ["O", "9b", 0.1581, 0.6871, 0.8315], ["O", "9b", 0.1685, 0.4182, 0.6078], ["O", "9b", 0.1836, 0.47, 0.2197], ["O", "9b", 0.1874, 0.4593, 0.3302]], "relaxed_in": "r²SCAN", "before_relaxation": {"source": "a guess, made by putting other elements into another crystal's structure, and relaxing or resizing it with learned potentials", "space_group": "R3", "cell": {"a": 8.711, "c": 22.487}, "sites": [["Pb", "3a", 0, 0, 0], ["Ta", "3a", 0, 0, 0.2168], ["Ta", "3a", 0, 0, 0.501], ["Ta", "3a", 0, 0, 0.7155], ["P", "9b", 0.0013, 0.712, 0.1093], ["P", "9b", 0.0618, 0.3821, 0.2748], ["O", "9b", 0.0134, 0.1865, 0.2685], ["O", "9b", 0.0222, 0.8203, 0.4562], ["O", "9b", 0.058, 0.8469, 0.7633], ["O", "9b", 0.076, 0.8349, 0.0568], ["O", "9b", 0.1583, 0.6866, 0.8313], ["O", "9b", 0.1704, 0.4314, 0.6084], ["O", "9b", 0.1723, 0.474, 0.2195], ["O", "9b", 0.1809, 0.4611, 0.3302]]}}, "values": {"formation_energy_eV_per_atom": -2.531, "energy_above_hull_meV_per_atom": 5, "cohesive_energy_eV_per_atom": 5.92, "band_gap_eV": 0.49, "gap_is_direct": false, "least_direct_gap_eV": 2.42, "density_g_per_cm3": 4.46, "volume_Å3_per_atom": 14.46, "magnetic_order": "ferromagnetic", "kind_of_order_is_decided_in_this_method": false, "net_moment_μB_per_formula_unit": 1.0, "formation_energy_with_spin_orbit_eV_per_atom": -2.519, "band_gap_with_spin_orbit_eV": 0.49, "dimensions_of_bonding": 3, "is_polar": true, "nearest_neighbours_Å": {"P–O": 1.5, "Ta–O": 1.95, "Pb–O": 2.28}, "neighbours": {"Pb": "6 O (3 at 2.28 and 3 at 2.30 Å) [PbO₆ octahedron]", "Ta1 and Ta3": "6 O at 1.95 to 2.00 Å [TaO₆ octahedron]", "Ta2": "6 O at 1.95 Å [TaO₆ octahedron, angles 85 to 96°]", "P1 and P2": "4 O at 1.50 to 1.55 Å", "O1, O2, O3, O5, O7 and O8": "1 P at 1.53 to 1.55 Å and 1 Ta at 1.95 to 2.00 Å (P–O–Ta 146 to 159°)", "O4 and O6": "1 P at 1.50 Å and 1 Pb at 2.28 to 2.30 Å (P–O–Pb 137 to 139°)"}, "lowest_mixture_of_other_formulas": [{"formula": "TaO(PO4)", "space_group": "Pnma", "share_of_atoms": 0.618, "formation_energy_eV_per_atom": -2.812, "structure_is_from": "the Materials Project"}, {"formula": "Pb2P6O17", "space_group": "P2_1", "share_of_atoms": 0.368, "formation_energy_eV_per_atom": -2.172, "structure_is_by_analogy": true}, {"formula": "O2", "space_group": "C2/m", "share_of_atoms": 0.015, "formation_energy_eV_per_atom": -0.028, "structure_is_from": "the Materials Project"}], "energy_above_that_mixture_meV_per_atom": 5}, "notes_on_the_results": {"notes": ["Another state ties with parallel spins, which are shown by convention.", "Through its 6 O, Pb shares corners with 6 P. Through its 6 O, each Ta shares corners with 6 P. Through its 4 O, each P shares corners with 1 Pb and 3 Ta.", "The relaxed crystal is itself among the listed phases, one built by analogy with a form of Ta₃SbP₆O₂₄.", "The magnetic order is undecided, since the lowest states are too close to rank with confidence. The spins lie 8.7 Å or more apart and hardly couple, so they would be paramagnetic at all but the lowest temperatures.", "The gap depends on the order: in r²SCAN and on the same k-points, another state, with opposed spins and no net moment, has a gap that is 0.05 eV wider.", "The band gap runs from the top of the valence bands at the zone-boundary point k = (0.5, 0, 0.5) in the majority spin to the bottom of the conduction bands at the zone-boundary point k = (0, 0.5, 1) in the other. The least direct gap within one spin lies at the zone-boundary point k = (0, 0.5, 1). Here k is in the reciprocal axes of the conventional cell.", "In r²SCAN, a gap as narrow as this crystal's is often half the real one, or less.", "By the formula's charges, its Pb has a partly filled s shell, so in the real crystal those ions may split into two valences, and have no moments. In our tests the lowest forms of BaBiO₃, SrBiO₃ and BiO₂ had two Bi sites and no moments."]}, "run_times": {"relaxation_and_ground_state": ["The learned potential PET-MAD, first guess at the structure, which DFT may not use (34 atoms): 17 s on 4 vCPUs (Intel Xeon).", "Our DFT code, r²SCAN single point, 9 runs (spin-polarised): from 11 s (34 atoms, 25 k-points) to 70 s (68 atoms, 49 k-points) on 16 vCPUs (Intel Xeon), summing to 5.3 min.", "Our DFT code, r²SCAN single point (34 atoms, 3×3×3 k-mesh, light settings): 22 s on 4 vCPUs (Intel Xeon).", "Our DFT code, r²SCAN relaxation (34 atoms, 50 k-points, spin-polarised, 7 steps): 40 s on 16 vCPUs (Intel Xeon).", "Our DFT code, r²SCAN single point with band energies, 3 runs (34 atoms, spin-polarised): from 40 s (98 k-points, bands at 24 k-points) to 68 s (98 k-points, bands at 42 k-points) on 16 vCPUs (Intel Xeon), summing to 2.7 min.", "Our DFT code, r²SCAN+SOC single point with band energies (34 atoms, 3×3×3 k-mesh, bands at 13 k-points): 90 s on 16 vCPUs (Intel Xeon).", "Together these used 2.8 vCPU-hours."]}}